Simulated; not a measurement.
{"material": "A free film of anatase (I4₁/amd) TiO2 with (100) faces, 8 layers of cations thick, in a 2×1 cell, at its crystal's own lattice, with 2 × (O replaced by 2 F) on each face of the cell", "series": ["A free film of anatase (I4₁/amd) TiO2 with (100) faces, 8 layers of cations thick, in a 2×1 cell, at its crystal's own lattice, with both faces ended alike. What changes is the ending.", "A free film of anatase (I4₁/amd) TiO2 with (100) faces, 8 layers of cations thick, in a 2×1 cell, at its crystal's own lattice, with n × (O replaced by 2 F) on each face of the cell. What changes is the number n."], "method": "Plane-wave PAW DFT in VASP 6.6.1, with static nuclei and a 600 eV cutoff, on a neutral periodic film of Ti32O60F8 with 14 Å of vacuum and a dipole correction. It was cut from the crystal's r²SCAN+rVV10 structure (indexed on a cell of 3.775, 3.775 and 9.530 Å at 90.0°, 90.0° and 90.0°), with a face of 7.549 × 9.530 Å at 90.0°. Energies are on a 2×1 k-mesh that is shifted off Γ. Levels are on a 2×2 one with Γ, which can miss a band's edge, and so are HSE06's energies, as differences from r²SCAN+rVV10's. One-shot HSE06 is HSE06's energy and levels on r²SCAN+rVV10's orbitals, without self-consistency. There is no vibrational energy, substrate or electrode. The learned potential PET-MAD, with an electrostatic term of ours, relaxed 519 arrangements of a face on 1 cut of the crystal, with the inside held, and then 48 whole films. With its steps, r²SCAN+rVV10 relaxed 5 structures, and this is the lowest that keeps the phase. The others ended +0.08, +0.11, +0.20 and +0.28 eV from it. No larger cell was searched, and no other phase unless the film fell into it. Its cations were cut only as they can be in the face's smallest cell. Every atom was free, with no symmetry. The other functionals' values are single points on that structure and on its crystal's. By our own marks, a film keeps its phase if at most a twentieth of its middle layers' bonds break, as few are new, and as vectors they lie within 0.35 Å of the crystal's on average. A bond that moves by over 1.2 Å counts as broken.", "known_errors": ["We have no measured energy for this sort of ending.", "The crystals' ionisation energies in HSE06, one-shot or self-consistent, against 9 from photoemission on oxides and GaN: 7% off on average (our mark is 10%), and 3 are too large in size; the changes between them are 71% off (mark 50%), and 24 of 27 go the right way. This missed our marks.", "A search with twice the effort, from another seed, found a lower form, by over 0.02 J/m², in 3 of 34 films with an ending or moved ions that keep their phase. The largest gain was 0.09 J/m², or 8% of their mean surface energy.", "The records give the forms so found, but a film with no such start may have missed as much.", "In PBEsol, Quantum ESPRESSO's energies for each area differ from VASP's by 1.1% on average, in 82 of our bare films.", "On average over the 83 of our bare TiO2 films that had both, one-shot HSE06 differs from self-consistent HSE06 by 1.2% in the energy for each area, -0.04 eV (-0.4%) in the ionisation energy and +0.40 eV (+10.1%) in the gap.", "All these functionals put the anatase, brookite and α-PbO₂-type crystals under rutile, but calorimetry has the first two 27 and 7 meV per cation over it (Ranade et al., 2002), so comparisons of TiO2's phases are biased against rutile."], "thickness_at_the_crystal's_density_nm": 1.51, "r²SCAN+rVV10_phase": "Of the 120 bonds that its middle has as cut, it has broken 0, and it has made 0 new. As vectors they lie 0.10 Å from the crystal's. The coordination there is 5.9. So it keeps its phase.", "energies": {"about": "The film's energy over that of its crystal and the gases, for the area of its two faces, so it's their mean. The cell takes up 8 HF and gives off 4 H2O, as free molecules at 0 K.", "surface_energy_J_per_m2": {"r²SCAN+rVV10": 0.192, "r²SCAN": 0.028, "PBEsol": 0.026, "LDA": 0.148, "one-shot HSE06": 0.003}, "the_compound's_usual_phase": "rutile (P4₂/mnm)", "the_film's_energy_over_that_phase's_crystal_and_the_gases_meV_per_cation": {"r²SCAN+rVV10": 49.5, "r²SCAN": -34.6, "PBEsol": -56.2, "LDA": 5.7, "one-shot HSE06": -89.6}, "its_own_crystal's_part_of_that_meV_per_cation": {"r²SCAN+rVV10": -4.3, "r²SCAN": -42.5, "PBEsol": -63.4, "LDA": -35.8, "one-shot HSE06": -90.5}, "coverage": "2.78 × (O replaced by 2 F) per nm²", "energy_of_the_change_from_the_bare_film_eV": {"for": "each (O replaced by 2 F)", "r²SCAN+rVV10": -1.745, "r²SCAN": -1.696, "PBEsol": -1.497, "LDA": -1.703, "one-shot HSE06": -1.538, "methods_agree_on_the_sign": "yes"}}, "r²SCAN+rVV10_stress": {"about": "The film's stress beyond its crystal's, as the mean of its two faces. It's positive where a face would shrink, and x is along the cell's first axis.", "surface_stress_N_per_m": {"xx": 1.81, "yy": 1.23, "xy": 0.0}}, "levels_eV": {"the_top's_vacuum_over_the_bottom's": {"r²SCAN+rVV10": 0.0, "r²SCAN": 0.0, "PBEsol": 0.0, "LDA": 0.0}, "about_the_edges": "Against the vacuum beside each face. The film's own edges are its last filled and first empty levels, wherever in the film they lie. The crystal's edges are those of the bulk, placed by the mean potential at the middle layers' cations, so they leave out surface states and confinement.", "the_film's_own_edges": {"r²SCAN+rVV10": {"top": {"ionisation_energy": 8.71, "electron_affinity": 5.92}, "bottom": {"ionisation_energy": 8.71, "electron_affinity": 5.92}, "gap": 2.79}, "one-shot HSE06": {"top": {"ionisation_energy": 9.4, "electron_affinity": 5.08}, "bottom": {"ionisation_energy": 9.4, "electron_affinity": 5.09}, "gap": 4.31}}, "the_crystal's_edges": {"r²SCAN+rVV10": {"top": {"ionisation_energy": 8.68, "electron_affinity": 6.13}, "bottom": {"ionisation_energy": 8.68, "electron_affinity": 6.13}, "gap": 2.55}, "one-shot HSE06": {"top": {"ionisation_energy": 9.37, "electron_affinity": 5.32}, "bottom": {"ionisation_energy": 9.38, "electron_affinity": 5.32}, "gap": 4.06}}, "change_in_the_crystal's_ionisation_energy_from_the_bare_film_as_the_faces'_mean": {"r²SCAN+rVV10": 1.27, "one-shot HSE06": 1.27, "methods_agree_on_the_sign": "yes"}}, "r²SCAN+rVV10_structure": {"about": "Coordinations are Hoppe's effective ones, with their weighted bond lengths. An anion's charge is Bader's, with its hydrogens'. A face's anions are those down to 1.2 Å under its outer layer of cations.", "space_group_within_0.05_A": "P2/m", "its_cut_leaves_two_like_faces": true, "the_crystal": {"coordination": 6.0, "bond_A": 1.945, "bader_charge_e": 2.36, "anions": ["8 O on 3 cations at 1.95 Å, -1.18 e"]}, "layers_of_cations_from_the_top": {"coordination": [5.0, 5.8, 5.9, 5.9, 5.9, 5.9, 5.8, 5.0], "bond_A": [1.894, 1.944, 1.941, 1.946, 1.946, 1.941, 1.944, 1.894], "bader_charge_e": [2.35, 2.35, 2.36, 2.36, 2.36, 2.36, 2.35, 2.35]}, "spacings_between_them_A": [1.844, 1.949, 1.857, 1.923, 1.857, 1.949, 1.844], "their_changes_from_the_crystal's_percent": [-2.3, 3.3, -1.6, 1.9, -1.6, 3.3, -2.3], "each_face's_anions_and_any_foreign_ones_inside": {"top": ["2 F on 1 cation at 1.75 Å, -0.58 e", "2 F on 2 cations at 1.99 Å, -0.71 e", "2 O on 2 cations at 1.83 Å, -1.02 e", "4 O on 3 cations at 1.97 Å, -1.20 e"], "bottom": ["2 F on 1 cation at 1.75 Å, -0.58 e", "2 F on 2 cations at 1.99 Å, -0.71 e", "2 O on 2 cations at 1.83 Å, -1.02 e", "4 O on 3 cations at 1.97 Å, -1.20 e"]}, "cell_A": [[7.549, 0.0, 0.0], [0.0, 9.53, 0.0], [0.0, 0.0, 31.1]], "fractional_positions": {"F": "0.0026 0.7812 0.7748; 0.5026 0.7811 0.7748; 0.0022 0.9625 0.7128; 0.5022 0.9625 0.7128; 0.0020 0.7874 0.2872; 0.5020 0.7874 0.2872; 0.5021 0.9688 0.2252; 0.0021 0.9688 0.2252", "Ti": "0.0022 0.7545 0.7190; 0.5022 0.7545 0.7190; 0.7523 0.5052 0.7062; 0.2523 0.5052 0.7062; 0.2522 0.2556 0.6563; 0.7522 0.2556 0.6563; 0.5022 0.0042 0.6503; 0.0022 0.0042 0.6503; 0.0022 0.7545 0.5943; 0.5022 0.7545 0.5943; 0.7521 0.5060 0.5870; 0.2521 0.5060 0.5870; 0.7521 0.2501 0.5334; 0.2521 0.2501 0.5334; 0.5020 0.0000 0.5284; 0.0020 0.0000 0.5284; 0.5020 0.7499 0.4716; 0.0020 0.7499 0.4716; 0.2520 0.4998 0.4666; 0.7520 0.4998 0.4666; 0.2521 0.2439 0.4130; 0.7521 0.2439 0.4130; 0.5020 0.9954 0.4057; 0.0020 0.9954 0.4057; 0.0021 0.7457 0.3497; 0.5021 0.7457 0.3497; 0.2520 0.4943 0.3437; 0.7520 0.4943 0.3437; 0.7520 0.2448 0.2938; 0.2520 0.2448 0.2938; 0.5017 0.9954 0.2810; 0.0017 0.9954 0.2810", "O": "0.0023 0.5476 0.7175; 0.5023 0.5476 0.7175; 0.7523 0.7187 0.7134; 0.2523 0.7187 0.7134; 0.7523 0.3156 0.7124; 0.2523 0.3156 0.7124; 0.2522 0.0475 0.6543; 0.7522 0.0475 0.6543; 0.0024 0.7987 0.6530; 0.5024 0.7987 0.6530; 0.5022 0.2139 0.6525; 0.0022 0.2139 0.6525; 0.7523 0.4731 0.6501; 0.2523 0.4731 0.6501; 0.7522 0.2995 0.5918; 0.2522 0.2995 0.5918; 0.0022 0.9635 0.5917; 0.5022 0.9635 0.5917; 0.7522 0.7140 0.5912; 0.2522 0.7140 0.5912; 0.0022 0.5475 0.5899; 0.5022 0.5475 0.5899; 0.5021 0.2086 0.5312; 0.0021 0.2086 0.5312; 0.5022 0.7941 0.5308; 0.0022 0.7941 0.5308; 0.7521 0.0426 0.5305; 0.2521 0.0426 0.5305; 0.7521 0.4598 0.5292; 0.2521 0.4598 0.5292; 0.2521 0.2901 0.4708; 0.7521 0.2901 0.4708; 0.2521 0.7073 0.4695; 0.7521 0.7073 0.4695; 0.5021 0.9558 0.4692; 0.0021 0.9558 0.4692; 0.5021 0.5413 0.4688; 0.0021 0.5413 0.4688; 0.0021 0.2024 0.4101; 0.5021 0.2024 0.4101; 0.2521 0.0359 0.4088; 0.7521 0.0359 0.4088; 0.5021 0.7864 0.4083; 0.0021 0.7864 0.4083; 0.7521 0.4504 0.4082; 0.2521 0.4504 0.4082; 0.2521 0.2768 0.3499; 0.7521 0.2768 0.3499; 0.5021 0.5360 0.3475; 0.0021 0.5360 0.3475; 0.5021 0.9512 0.3470; 0.0021 0.9512 0.3470; 0.2521 0.7024 0.3457; 0.7521 0.7024 0.3457; 0.2520 0.4343 0.2876; 0.7520 0.4343 0.2876; 0.7520 0.0313 0.2866; 0.2520 0.0313 0.2866; 0.0020 0.2023 0.2825; 0.5020 0.2023 0.2825"}}, "run_times": ["a crystal's r²SCAN+rVV10 relaxation in VASP, with steps from PET-MAD, 2 runs (6 atoms): 218 to 370 s each on 8 vCPUs (AMD EPYC, Intel Xeon).", "a search of the faces with the learned potential PET-MAD, 5 runs (48 to 100 atoms): 170 to 363 s each on 16 vCPUs (AMD EPYC, Intel Xeon).", "a film's r²SCAN+rVV10 relaxation in VASP, with steps from PET-MAD (48 atoms): 878 s on 16 vCPUs (AMD EPYC).", "a film's r²SCAN+rVV10 relaxation in VASP, with steps from PET-MAD, 5 runs (100 atoms): 1,736 to 2,747 s each on 32 vCPUs (AMD EPYC, Intel Xeon).", "relaxations with the learned potential PET-MAD (100 atoms): 59 s on 8 vCPUs (AMD EPYC).", "a film's single points in VASP, in r²SCAN+rVV10, r²SCAN, PBEsol and the LDA, with Bader's charges by critic2 (100 atoms): 4,021 s on 32 vCPUs (AMD EPYC).", "a film's one-shot HSE06 single point in VASP, after one in r²SCAN+rVV10 (100 atoms): 4,669 s on 32 vCPUs (AMD EPYC).", "a crystal's single points in VASP, in r²SCAN+rVV10, r²SCAN, PBEsol and the LDA, with Bader's charges by critic2, 4 runs (6 to 12 atoms): 139 to 361 s each on 8 vCPUs (AMD EPYC).", "a crystal's one-shot HSE06 single point in VASP, after one in r²SCAN+rVV10 (12 atoms): 344 s on 16 vCPUs (AMD EPYC).", "a crystal's one-shot HSE06 single point in VASP, after one in r²SCAN+rVV10, 3 runs (6 atoms): 133 to 351 s each on 8 vCPUs (AMD EPYC).", "a film's single points in VASP, in r²SCAN+rVV10, r²SCAN, PBEsol and the LDA, with Bader's charges by critic2 (48 atoms): 1,056 s on 16 vCPUs (AMD EPYC).", "a film's one-shot HSE06 single point in VASP, after one in r²SCAN+rVV10 (48 atoms): 1,343 s on 16 vCPUs (Intel Xeon).", "a molecule's r²SCAN+rVV10 relaxation in VASP, and its single points in the other functionals, 2 runs (2 to 3 atoms): 457 to 496 s each on 16 vCPUs (AMD EPYC)."]}